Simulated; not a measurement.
{"formula": "LaPt2Al4Si", "space_group": "P4/nmm", "property": "relaxed structure and formation energy", "method": {"name": "r²SCAN", "program": "dft", "known_error": "On alloys and other crystals with few anions or none in our tests, it missed measured formation enthalpies by 0.05 eV per atom and volumes by 1.5% on average. Its competing phases and elements may have used one too. Put on one zero, their energies agreed within 0.13 meV per atom in nine of ten, but about one magnetic run in fifty ended in another state."}, "notes": ["A learned potential took the relaxation's first steps, and DFT finished it. No distortion of lower symmetry was looked for, except any that an order of spins or orbitals brings, so the crystal may be unstable against one.", "The values with spin–orbit coupling rest on a further run, with no atom moved. All the others leave it out.", "The hull is built from a list of measured and predicted phases of these elements, in the same method. Most of those were relaxed by a learned potential and then loosely by DFT, which in a few left the potential's cell as it was.", "In our tests the cohesive energies of 22 transition metals missed by 0.4 eV per atom on average, and a compound carries its elements' errors in proportion.", "The states at the Fermi level are averaged over about 0.1 eV.", "A label such as Pt1 counts that element's sites, in the structure's order.", "The formation energy is relative to double hcp La, fcc Pt, fcc Al and diamond Si.", "Our list of phases has no other structure of this formula, so none was compared."], "structure": {"origin_choice": 2, "cell": {"a": 5.99, "c": 8.272}, "sites": [["La", "2a", 0.75, 0.25, 0], ["Pt", "2b", 0.75, 0.25, 0.5], ["Pt", "2c", 0.25, 0.25, 0.1461], ["Al", "8j", 0.0078, 0.0078, 0.3287], ["Si", "2c", 0.25, 0.25, 0.8548]], "relaxed_in": "r²SCAN", "before_relaxation": {"source": "a guess, made by putting other elements into another crystal's structure, and relaxing or resizing it with learned potentials", "space_group": "P4/nmm", "origin_choice": 2, "cell": {"a": 6.007, "c": 8.246}, "sites": [["La", "2a", 0.75, 0.25, 0], ["Pt", "2b", 0.75, 0.25, 0.5], ["Pt", "2c", 0.25, 0.25, 0.1535], ["Al", "8j", 0.0053, 0.0053, 0.3271], ["Si", "2c", 0.25, 0.25, 0.8589]]}}, "values": {"formation_energy_eV_per_atom": -1.025, "energy_above_hull_meV_per_atom": 0, "cohesive_energy_eV_per_atom": 5.32, "band_gap_eV": 0.0, "states_at_fermi_level_per_eV_per_atom": 0.38, "unenhanced_sommerfeld_coefficient_mJ_per_K2_per_mol_of_atoms": 0.89, "density_g_per_cm3": 7.44, "volume_Å3_per_atom": 18.55, "magnetic_order": "none", "formation_energy_with_spin_orbit_eV_per_atom": -1.021, "band_gap_with_spin_orbit_eV": 0.0, "states_at_fermi_level_with_spin_orbit_per_eV_per_atom": 0.38, "dimensions_of_bonding": 3, "is_polar": false, "nearest_neighbours_Å": {"Pt–Si": 2.41, "Pt–Al": 2.55, "La–Si": 3.23}, "neighbours": {"La": "4 Si at 3.23 Å, 4 Pt at 3.23 Å and 8 Al at 3.45 Å", "Pt1": "8 Al at 2.55 Å [cube]", "Pt2": "1 Si at 2.41 Å, 4 Al at 2.55 Å and 4 La at 3.23 Å", "Al": "3 Pt at 2.55 Å, 1 Si at 2.66 Å, 5 Al (1 at 2.84, 2 at 2.90 and 2 at 3.09 Å) and 2 La at 3.45 Å", "Si": "1 Pt at 2.41 Å, 4 Al at 2.66 Å and 4 La at 3.23 Å"}, "lowest_mixture_of_other_formulas": [{"formula": "LaPtAl2Si", "space_group": "I4mm", "share_of_atoms": 0.625, "formation_energy_eV_per_atom": -1.035, "structure_is_from": "OQMD"}, {"formula": "PtAl2", "space_group": "Fm-3m", "share_of_atoms": 0.375, "formation_energy_eV_per_atom": -0.966, "structure_is_from": "the Materials Project"}], "energy_above_that_mixture_meV_per_atom": -16}, "notes_on_the_results": {"notes": ["The relaxed crystal is itself among the listed phases, one built by analogy with a form of LaAu₂Al₄Si.", "No lower state came from starting with parallel spins."]}, "run_times": {"relaxation_and_ground_state": ["The learned potential PET-MAD, first guess at the structure, which DFT may not use (16 atoms): 17 s on 4 vCPUs (AMD EPYC).", "r²SCAN single point, 5 runs (16 atoms): from 10 s (108 k-points, light settings) to 23 s (294 k-points) on 4 vCPUs (AMD EPYC), summing to 83 s.", "r²SCAN relaxation (16 atoms, 150 k-points, 5 steps): 10 s on 16 vCPUs (AMD EPYC).", "r²SCAN single point with band energies (16 atoms, 150 k-points, bands at 97 k-points): 11 s on 16 vCPUs (AMD EPYC).", "r²SCAN single point with density of states (16 atoms, 64 k-points, 512-point k-mesh for the density of states): 7 s on 16 vCPUs (AMD EPYC).", "r²SCAN+SOC single point with density of states (16 atoms, 64 k-points, 512-point k-mesh for the density of states): 25 s on 16 vCPUs (AMD EPYC).", "Together these used 21 vCPU-minutes."]}}